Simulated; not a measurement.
{"material": "amorphous SiO₂/largely crystalline HfO₂ with an oxide layer of 50% Tb and 50% W", "family": "dipole layers between amorphous silica and largely crystalline hafnia", "design": {"dopant": "W", "codopant": "Tb", "share": 50}, "added_cations_1e14_per_cm2": {"Tb": 3.63, "W": 3.63}, "method": "Learned potentials made this structure. NEP89 quenched the two films, and PET-MAD relaxed them, and then, with every mass set to 25 u, melted the middle of the stack at 5000 K, held it at 3200 K for 4.5 ps, cooled it to 1400 K in 9 ps and then to 100 K, and relaxed it. r²SCAN in our DFT code at 500 eV (PAW, Γ point, dipole correction) then relaxed it for up to 12 steps, towards 0.12 eV/Å. Atoms tagged 0 stayed where the potentials put them, and those tagged 2 moved as one body. The undoped stacks' and crystalline oxides' values were calculated beforehand in our DFT code, with the same PAW files. A threshold shift is the vacuum step of a blank, which is the same stack with a layer of HfO₂, less this stack's. The learned potential is poor for open 4f shells, so it melted Y in place of Tb, and only the DFT relaxation tells the two apart. There Tb is trivalent, with its 4f electrons held in the core, so their levels are left out of the gap.", "check_against_measurements": "This method missed its check: for six elements, differences between mean shifts were 0.32 V off, where 0.25 was allowed and predicting no change gives 0.44. That supports a large change's direction, and not its size. The other quantities are unchecked. No measured shift was compared for Tb. No measured shift was compared for W.", "limits": "There is no silicon channel, gate metal or fixed charge, and the layer was put at the interface by hand. The potentials have no explicit long-range electrostatics. PET-MAD's energies favour large dipoles more than r²SCAN's do, so it probably exaggerates differences between layers. The slab's free faces can set its gap. The melt's height is fixed by an assumed volume for each oxide, which the added thickness mostly repeats.", "note": "This is one small glass. Its step scatters from glass to glass by 0.6 to 1.2 V, depending on the layer, so only the mean of many is a prediction. A state's shares are as our DFT code divides it among the atoms, and another division would give other shares.", "caution": "Some of these results are doubtful; see the notes after them.", "zero_of_the_shifts": "The blank only adds HfO₂ to HfO₂, which should shift nothing, yet its vacuum step lies 0.26 ± 0.05 V from that of the stack with no layer, for an unknown cause. So the zero of these shifts is unsure by about that much, and those from the blank were mostly more negative than the measured ones. This layer's mean shift is negative from the blank and positive from the stack with no layer, so the calculation doesn't show which way it moves a threshold.", "threshold_shift_of_all_cells_V": {"mean": -0.208, "standard_error": 0.063, "cells": 125, "mean_from_the_stack_with_no_layer": 0.048}, "r2SCAN": {"vacuum_step_hafnia_less_silica_eV": -1.272, "slab_gap_eV": 3.859, "highest_filled_state_shares": {"Si": 0.0, "O": 0.94, "Hf": 0.03, "W": 0.01, "Tb": 0.02}, "lowest_empty_state_shares": {"Si": 0.0, "O": 0.38, "Hf": 0.06, "W": 0.52, "Tb": 0.03}, "threshold_shift_V": -0.271, "largest_force_left_eV_per_angstrom": 0.374, "dopants": {"Tb": {"effective_coordination_number": 5.68, "oxygen_bond_angstrom": 2.298, "share_of_its_oxygens_on_Si": 0.1, "share_of_its_oxygens_on_Hf": 0.5}, "W": {"effective_coordination_number": 4.44, "oxygen_bond_angstrom": 1.832, "share_of_its_oxygens_on_Si": 0.06, "share_of_its_oxygens_on_Hf": 0.33}}, "Si_O_Si_bridges": 47, "oxygens_on_one_Si": 2, "O_O_bonds": 0}, "structure_from_the_learned_potentials": {"cell_angstrom": [10.5, 10.5, 30.0], "elements": "Si O Si Si Si O O O O Si O O Si O O O O O Si O O Si O O Si Si O Si O Si O O O O Si O O Si O Si O O O Si Si O Si Si Si O Si O O O Si O O O O O O O O Si O O O O O Si O O Hf O Hf O O O O O O Hf O O O Hf Hf O Hf O O Hf Hf Hf O O Hf O Hf O O Hf Hf Hf O Hf O O O Hf O O Hf Hf Hf O O O O O O Hf O O Hf O O O O O O O O O O Hf O O Hf Hf O O O O O W W O O O O W O O O Tb O W O O O O O Tb O O O Tb Tb O", "tags": "00001001110001000001110011011001110110111000011011000011100110111100100022121212221221212222211121112112212222112212212112211122222111111211111111111111111111111111111111", "positions_angstrom": [[8.664, 9.329, 6.272], [10.185, 8.838, 6.211], [7.684, 6.596, 6.125], [7.259, 2.282, 8.551], [7.757, 8.903, 11.669], [2.057, 10.131, 6.193], [5.978, 1.662, 7.757], [2.335, 5.957, 11.256], [4.489, 7.281, 11.919], [2.729, 2.343, 9.178], [9.453, 3.037, 5.278], [3.985, 9.291, 7.668], [4.941, 5.082, 6.298], [10.038, 10.114, 9.687], [10.035, 4.465, 7.528], [1.264, 8.725, 8.257], [8.048, 9.364, 7.792], [1.68, 3.224, 8.324], [7.469, 8.053, 8.592], [3.553, 9.56, 12.685], [3.563, 7.306, 9.442], [1.959, 9.672, 12.323], [6.226, 5.941, 5.782], [8.746, 0.332, 5.662], [5.187, 4.299, 9.202], [3.8, 6.391, 10.765], [8.416, 2.32, 7.436], [9.132, 0.706, 10.508], [4.14, 3.092, 9.318], [5.539, 1.998, 6.212], [4.389, 0.881, 5.941], [0.004, 6.198, 12.439], [0.245, 7.544, 10.292], [7.905, 1.383, 9.711], [3.386, 0.126, 6.983], [2.146, 2.123, 10.678], [0.388, 4.96, 9.954], [2.026, 5.938, 6.146], [8.371, 10.379, 11.661], [4.764, 8.87, 11.856], [6.702, 3.689, 9.171], [6.88, 1.986, 5.289], [7.811, 8.13, 5.524], [4.512, 8.522, 8.97], [0.859, 4.606, 8.441], [10.1, 1.824, 11.124], [1.034, 1.982, 11.88], [1.22, 8.806, 6.635], [0.743, 6.153, 10.994], [4.879, 5.223, 10.491], [9.922, 4.499, 5.898], [8.8, 5.603, 5.503], [1.813, 5.718, 7.747], [5.887, 7.891, 8.451], [10.166, 7.583, 13.243], [8.008, 10.426, 15.101], [6.294, 9.015, 12.44], [4.932, 5.23, 7.902], [3.539, 5.602, 5.68], [1.89, 9.502, 10.702], [1.424, 0.631, 12.712], [0.9, 5.006, 5.382], [4.806, 9.414, 10.314], [0.709, 8.986, 9.723], [7.754, 8.198, 10.197], [8.671, 8.081, 12.717], [4.967, 3.49, 5.988], [1.839, 7.519, 5.893], [0.951, 8.58, 12.984], [8.409, 1.913, 5.865], [7.998, 6.759, 7.74], [3.024, 1.074, 8.226], [6.224, 5.186, 23.196], [7.335, 3.436, 22.905], [4.668, 10.325, 20.572], [10.057, 10.433, 22.708], [0.525, 6.798, 18.943], [7.666, 1.687, 24.719], [3.424, 1.504, 20.542], [4.857, 1.683, 24.671], [10.056, 3.429, 22.704], [3.559, 10.433, 24.294], [5.49, 3.992, 15.266], [2.087, 10.432, 22.902], [7.337, 10.438, 22.906], [1.938, 8.663, 19.363], [0.972, 1.683, 23.185], [5.966, 5.208, 21.03], [0.974, 8.683, 23.187], [2.415, 8.684, 24.717], [2.414, 1.686, 24.711], [8.812, 3.433, 24.292], [0.974, 5.182, 23.186], [9.862, 3.468, 20.549], [5.922, 3.389, 19.053], [0.28, 2.101, 16.568], [6.224, 8.687, 23.194], [5.926, 0.218, 18.911], [9.886, 6.748, 20.621], [0.742, 5.196, 21.02], [4.808, 10.436, 22.711], [4.571, 6.972, 20.635], [2.154, 5.153, 19.142], [8.811, 10.435, 24.294], [7.668, 5.184, 24.722], [1.925, 1.801, 19.184], [10.109, 1.684, 24.664], [4.858, 5.184, 24.67], [2.086, 6.933, 22.904], [6.221, 1.686, 23.195], [8.43, 9.883, 19.574], [5.394, 1.462, 16.453], [3.56, 6.932, 24.296], [3.557, 3.433, 24.294], [9.958, 0.047, 20.605], [10.054, 6.932, 22.704], [4.858, 8.683, 24.667], [3.321, 8.751, 20.99], [2.415, 5.183, 24.716], [8.692, 5.114, 20.94], [8.728, 1.706, 20.708], [8.814, 6.933, 24.295], [7.668, 8.689, 24.721], [0.912, 10.484, 19.157], [4.583, 3.343, 20.569], [5.702, 6.918, 18.897], [4.806, 6.934, 22.711], [10.11, 5.181, 24.661], [4.806, 3.433, 22.712], [2.087, 3.435, 22.899], [10.11, 8.678, 24.663], [0.729, 1.751, 21.025], [0.408, 8.635, 20.966], [5.97, 8.676, 20.929], [3.105, 6.993, 19.243], [7.236, 5.202, 19.416], [3.482, 5.109, 20.734], [7.336, 6.937, 22.911], [7.086, 8.628, 18.723], [7.294, 1.794, 19.276], [3.758, 9.588, 18.742], [8.214, 7.067, 19.537], [3.805, 9.627, 15.864], [8.261, 8.115, 17.119], [10.277, 9.96, 16.442], [0.654, 3.078, 14.964], [9.265, 0.851, 16.055], [0.93, 3.125, 13.011], [1.916, 8.306, 17.362], [7.731, 5.844, 14.482], [2.421, 2.99, 15.273], [6.519, 5.379, 15.642], [8.428, 3.561, 19.069], [3.067, 5.346, 17.279], [5.879, 9.044, 17.066], [7.474, 8.364, 15.147], [8.243, 1.324, 17.478], [4.565, 0.049, 17.135], [5.975, 1.676, 21.055], [0.165, 4.664, 15.406], [3.105, 1.255, 17.586], [7.224, 5.234, 17.274], [5.509, 6.876, 15.586], [10.43, 7.73, 16.843], [9.839, 7.559, 14.803], [0.768, 3.496, 19.052], [9.598, 1.917, 14.513], [3.937, 3.263, 16.756], [3.943, 7.435, 17.176], [3.268, 3.406, 18.941]]}, "structure_after_r2SCAN": {"cell_angstrom": [10.5, 10.5, 30.0], "elements": "Si O Si Si Si O O O O Si O O Si O O O O O Si O O Si O O Si Si O Si O Si O O O O Si O O Si O Si O O O Si Si O Si Si Si O Si O O O Si O O O O O O O O Si O O O O O Si O O Hf O Hf O O O O O O Hf O O O Hf Hf O Hf O O Hf Hf Hf O O Hf O Hf O O Hf Hf Hf O Hf O O O Hf O O Hf Hf Hf O O O O O O Hf O O Hf O O O O O O O O O O Hf O O Hf Hf O O O O O W W O O O O W O O O Tb O W O O O O O Tb O O O Tb Tb O", "tags": "00001001110001000001110011011001110110111000011011000011100110111100100022121212221221212222211121112112212222112212212112211122222111111211111111111111111111111111111111", "positions_angstrom": [[8.664, 9.329, 6.272], [10.185, 8.838, 6.211], [7.684, 6.596, 6.125], [7.259, 2.282, 8.551], [7.801, 8.872, 11.67], [2.057, 10.131, 6.193], [5.978, 1.662, 7.757], [2.367, 5.902, 11.185], [4.471, 7.293, 11.915], [2.736, 2.344, 9.171], [9.453, 3.037, 5.278], [3.985, 9.291, 7.668], [4.941, 5.082, 6.298], [10.077, 10.145, 9.688], [10.035, 4.465, 7.528], [1.264, 8.725, 8.257], [8.048, 9.364, 7.792], [1.68, 3.224, 8.324], [7.469, 8.053, 8.592], [3.583, 9.574, 12.683], [3.57, 7.302, 9.43], [1.996, 9.655, 12.298], [6.226, 5.941, 5.782], [8.746, 0.332, 5.662], [5.198, 4.301, 9.2], [3.83, 6.389, 10.748], [8.416, 2.32, 7.436], [9.16, 0.724, 10.523], [4.14, 3.106, 9.321], [5.539, 1.998, 6.212], [4.389, 0.881, 5.941], [0.048, 6.102, 12.344], [0.277, 7.544, 10.275], [7.925, 1.393, 9.72], [3.386, 0.126, 6.983], [2.161, 2.084, 10.659], [0.363, 4.937, 9.931], [2.026, 5.938, 6.146], [8.443, 10.336, 11.66], [4.795, 8.876, 11.854], [6.709, 3.69, 9.157], [6.88, 1.986, 5.289], [7.811, 8.13, 5.524], [4.512, 8.522, 8.97], [0.859, 4.606, 8.441], [10.12, 1.841, 11.169], [1.081, 1.973, 11.885], [1.22, 8.806, 6.635], [0.786, 6.131, 10.921], [4.929, 5.241, 10.484], [9.922, 4.499, 5.898], [8.8, 5.603, 5.503], [1.813, 5.718, 7.747], [5.887, 7.891, 8.451], [10.245, 7.479, 13.128], [8.652, 10.187, 14.953], [6.332, 9.002, 12.388], [4.932, 5.23, 7.902], [3.539, 5.602, 5.68], [1.932, 9.499, 10.678], [1.436, 0.6, 12.697], [0.9, 5.006, 5.382], [4.806, 9.416, 10.307], [0.729, 9.0, 9.722], [7.792, 8.178, 10.19], [8.722, 8.003, 12.701], [4.967, 3.49, 5.988], [1.839, 7.519, 5.893], [0.994, 8.521, 12.912], [8.409, 1.913, 5.865], [7.998, 6.759, 7.74], [3.024, 1.074, 8.226], [7.001, 4.583, 22.981], [8.113, 2.833, 22.691], [5.374, 9.717, 20.374], [10.834, 9.831, 22.493], [1.273, 6.188, 18.715], [8.443, 1.084, 24.505], [4.188, 0.915, 20.315], [5.634, 1.081, 24.457], [10.833, 2.826, 22.489], [4.336, 9.83, 24.08], [6.219, 3.414, 15.242], [2.864, 9.83, 22.688], [8.114, 9.836, 22.691], [2.648, 8.046, 19.083], [1.749, 1.08, 22.97], [6.729, 4.612, 20.823], [1.751, 8.081, 22.973], [3.192, 8.082, 24.503], [3.192, 1.083, 24.496], [9.589, 2.831, 24.078], [1.751, 4.579, 22.971], [10.635, 2.875, 20.351], [6.717, 2.81, 18.872], [1.013, 1.789, 16.426], [7.002, 8.085, 22.979], [6.592, -0.314, 18.696], [10.661, 6.146, 20.417], [1.523, 4.612, 20.808], [5.585, 9.834, 22.497], [5.323, 6.355, 20.407], [2.92, 4.558, 18.915], [9.588, 9.833, 24.08], [8.445, 4.582, 24.507], [2.675, 1.206, 18.979], [10.886, 1.082, 24.449], [5.635, 4.582, 24.456], [2.863, 6.331, 22.689], [6.998, 1.084, 22.98], [9.065, 9.373, 19.546], [6.107, 0.886, 16.294], [4.337, 6.33, 24.081], [4.334, 2.831, 24.08], [10.72, -0.542, 20.409], [10.832, 6.33, 22.489], [5.635, 8.08, 24.453], [4.055, 8.134, 20.758], [3.192, 4.58, 24.502], [9.465, 4.516, 20.725], [9.521, 1.135, 20.576], [9.591, 6.331, 24.081], [8.445, 8.087, 24.506], [1.636, 9.891, 18.919], [5.361, 2.752, 20.34], [6.465, 6.268, 18.686], [5.584, 6.331, 22.496], [10.887, 4.579, 24.446], [5.584, 2.831, 22.498], [2.864, 2.832, 22.684], [10.887, 8.076, 24.449], [1.517, 1.143, 20.808], [1.168, 8.036, 20.734], [6.711, 8.078, 20.696], [3.871, 6.409, 18.982], [8.015, 4.593, 19.199], [4.242, 4.509, 20.49], [8.113, 6.334, 22.696], [7.841, 8.037, 18.646], [8.075, 1.177, 19.15], [4.424, 9.049, 18.538], [8.969, 6.489, 19.391], [4.683, 9.009, 15.644], [9.102, 7.763, 17.091], [11.078, 9.567, 15.964], [1.153, 2.958, 14.957], [10.007, 0.451, 15.874], [1.142, 3.147, 12.99], [2.62, 7.676, 17.075], [8.609, 4.612, 14.191], [2.931, 2.741, 14.927], [7.426, 4.7, 15.433], [9.2, 2.934, 18.889], [3.811, 4.75, 17.046], [6.586, 8.421, 17.01], [7.977, 8.152, 15.258], [9.131, 0.672, 17.441], [5.268, -0.507, 16.981], [6.736, 1.072, 20.86], [0.847, 4.564, 15.638], [3.753, 0.651, 17.283], [8.203, 4.696, 17.063], [6.52, 6.291, 15.303], [11.13, 6.953, 16.544], [10.007, 7.215, 14.671], [1.55, 2.903, 18.866], [10.112, 1.812, 14.525], [4.522, 2.686, 16.439], [4.726, 6.808, 16.901], [4.038, 2.796, 18.693]]}, "notes_on_the_results": {"known_limit": "Where our DFT code holds a lanthanide's 4f shell in the core, it uses pslibrary's PAW files with an added f projector. That projector was set by agreement with VASP, so a repeat in VASP isn't wholly independent. "}, "run_times": ["melt and quench of 2 cells with the learned potential PET-MAD, 64 runs (170 atoms): 2,822 to 5,839 s each on 4 vCPUs (AMD EPYC, Intel Xeon).", "r²SCAN relaxation in our DFT code, 128 runs (170 atoms): 163 to 1,241 s each on 16 vCPUs (AMD EPYC, Intel Xeon).", "HSE06 single point in our DFT code, 3 runs (170 atoms): 606 to 1,069 s each on 16 vCPUs (AMD EPYC, Intel Xeon)."]}